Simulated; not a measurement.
{"formula": "LaSiBO5", "space_group": "P3_1", "property": "orbital make-up of the electronic states", "method": {"name": "r²SCAN, with Löwdin's projections of the states", "program": "our DFT code", "known_error": "In our tests on 61 crystals, our DFT code and VASP agreed within 0.05 eV on a centre and 1 point on a share nine times in ten, but another choice of orbitals often changes a share by 10 to 60% of itself, and typically moves a centre by 0.1 eV, or by 0.3 for an early metal's d and 0.7 for a metal's p."}, "notes": ["Our DFT code projects the states on free atoms' orbitals, made orthogonal by Löwdin's method, and our own script averages over energy, so counts and shares are approximate.", "A shell's centre is the mean energy of the middle 80% of its filled states, over all its element's atoms, and its marks are the means around their 10% and 90% points. Its count includes its share of the bonds, so a formally empty shell has one too.", "What a shell has below the lowest energy that is counted, as in the 2s bands of N, O and F, is left out, so its count can be short.", "Energies are from the valence-band top, and states are counted down to −12 eV. A shell may have gaps between its marks, so its centre is a mean and needn't be a level. Weight in a distant band can pull a mark far out, and the centre too.", "The shares of the highest filled and the lowest empty state are means over any states that are degenerate with them. Those within 0.3 eV can differ, since a flatter band nearby can outweigh that state.", "The rest of the states lies in shells that aren't named, such as most elements' outer s, or in no orbital, as between the atoms. Most metals' empty p shells aren't projected on, so their neighbours' counts and shares take in part of that weight.", "The d shell of La is wide enough to take in part of the neighbours' states, so its weight in the filled states can be too high.", "The f shell of La is empty in the free atom, so its count is mixed in from other states, and its weight in the filled states depends much on the projection.", "r²SCAN puts the empty f levels of La too low, so their share of the lowest empty states can be too high.", "The remaining notes are on the crystal's structure and ground state.", "The gap in r²SCAN is typically 20 to 30% too narrow, by our tests."], "structure": {"cell": {"a": 6.89, "c": 6.738}, "sites": [["La", "3a", -0.0008, 0.4094, 0], ["Si", "3a", 0.4155, 0.002, 0.1683], ["B", "3a", 0.0122, 0.8989, 0.979], ["O", "3a", 0.0524, 0.0011, 0.7851], ["O", "3a", 0.1348, 0.6068, 0.6611], ["O", "3a", 0.1532, 0.3465, 0.361], ["O", "3a", 0.3324, 0.1414, 0.3136], ["O", "3a", 0.5458, 0.3987, 0.6716]], "relaxed_in": "r²SCAN", "starting_structure": "a calculated one from the Materials Project"}, "values": {"filled_shells": {"La 5d": {"electrons_per_atom": 1.0, "centre_eV": -2.96, "lower_mark_eV": -5.4, "upper_mark_eV": -1.2}, "La 4f": {"electrons_per_atom": 0.2, "centre_eV": -2.0, "lower_mark_eV": -4.5, "upper_mark_eV": -0.7}, "Si 3p": {"electrons_per_atom": 0.9, "centre_eV": -4.26, "lower_mark_eV": -7.1, "upper_mark_eV": -2.0}, "B 2p": {"electrons_per_atom": 1.0, "centre_eV": -5.98, "lower_mark_eV": -7.8, "upper_mark_eV": -3.1}, "O 2p": {"electrons_per_atom": 5.0, "centre_eV": -2.88, "lower_mark_eV": -6.7, "upper_mark_eV": -0.9}}, "shares_within_0.3_eV_of_the_valence_band_top_percent": {"O 2p": 96, "La 5d": 1, "B 2p": 1, "La 4f": 1, "the rest": 2}, "shares_within_0.3_eV_of_the_conduction_band_bottom_percent": {"La 4f": 97, "La 5d": 2, "O 2p": 1, "the rest": 1}, "shares_of_the_highest_filled_state_percent": {"O 2p": 97, "La 4f": 1, "La 5d": 1, "the rest": 1}, "shares_of_the_lowest_empty_state_percent": {"La 4f": 94, "La 5d": 4, "the rest": 1}}, "ground_state": {"method": "r²SCAN", "program": "our DFT code", "energy_above_hull_meV_per_atom": 0, "magnetic_order": "none"}, "run_times": {"this_property": ["Our DFT code, r²SCAN single point with density of states (24 atoms, 100 k-points, 900-point k-mesh for the density of states): 55 s on 16 vCPUs (AMD EPYC)."]}}